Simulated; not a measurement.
{"formula": "C6H5ClN6", "space_group": "Pc", "property": "refractive index and optical absorption", "method": {"name": "r²SCAN+rVV10 by independent particles, moved to HSE06's gap, without excitons, local fields, phonons or spin–orbit coupling", "program": "dft", "known_error": "In our tests on three crystals of molecules or rare-gas atoms the refractive index was 6 to 9% too high, partly because their relaxed cells are denser than the measured ones."}, "notes": ["Local fields, which are strong in a molecule or a molecular ion, would lower the index most along its bonds, and can halve the birefringence.", "The onsets rest on HSE06's gap, which is too narrow in such crystals, and leave out excitons, which lower a real edge and so take back much of that error, or reverse it. In our two tests, that gap lay 0.3 and 0.4 eV above the measured edge of absorption.", "Coordinates of k are in the reciprocal axes of the conventional cell.", "The remaining notes are on the crystal's structure and ground state.", "In a crystal of molecules, the gap in r²SCAN+rVV10 was typically 35 to 45% narrower than by G₀W₀ in our tests."], "caution": "The crystal's structure or ground state is in some doubt; see the notes after the results.", "values": {"refractive_index_at_long_wavelengths": 1.8, "electronic_permittivity": 3.25, "refractive_index_at_589_nm": 1.85, "refractive_index_at_589_nm_by_polarisation": {"at 19° from a": 1.67, "along b": 1.87, "at 20° from c": 2.0}, "birefringence_at_long_wavelengths": 0.3, "birefringence_at_589_nm": 0.335, "abbe_number": 22, "onset_of_direct_absorption_at_1_per_μm_eV": 4.38, "onset_above_band_gap_eV": 0.28, "onset_of_direct_absorption_at_10_per_μm_eV": 4.41, "direct_absorption_at_589_nm_per_μm": 0, "efficiency_of_an_ideal_solar_cell_0.5_μm_thick_by_direct_absorption_percent": 0.0}, "structure": {"cell": {"a": 3.881, "b": 5.69, "c": 17.493, "beta": 91.25}, "sites": [["C", "2a", 0, 0.0752, 0], ["C", "2a", 0.1632, 0.1177, 0.1363], ["C", "2a", 0.2316, 0.1559, 0.261], ["C", "2a", 0.483, 0.1429, 0.7019], ["C", "2a", 0.7186, 0.4109, 0.9924], ["C", "2a", 0.8119, 0.2106, 0.9496], ["H", "2a", 0.1244, 0.0928, 0.4951], ["H", "2a", 0.568, 0.4385, 0.4744], ["H", "2a", 0.739, 0.4219, 0.6555], ["H", "2a", 0.7418, 0.1682, 0.8912], ["H", "2a", 0.7769, 0.3891, 0.7547], ["N", "2a", 0.0113, 0.1938, 0.0678], ["N", "2a", 0.0881, 0.2442, 0.1982], ["N", "2a", 0.3581, 0.0707, 0.6332], ["N", "2a", 0.421, 0.0321, 0.7695], ["N", "2a", 0.6823, 0.3307, 0.7041], ["N", "2a", 0.837, 0.4005, 0.0638], ["Cl", "2a", 0.1517, 0.6818, 0.8435]], "relaxed_in": "r²SCAN+rVV10", "starting_structure": "a measured one from the Crystallography Open Database"}, "ground_state": {"method": "r²SCAN+rVV10", "program": "dft", "energy_above_hull_meV_per_atom": 253, "magnetic_order": "none"}, "notes_on_the_results": {"notes": ["Every transition is moved up by 0.82 eV, which makes the least direct gap 4.38 eV, as in HSE06. The band gap in HSE06 is 4.10 eV, and without phonons nothing is absorbed between the two.", "The transition across r²SCAN+rVV10's least direct gap, at the zone-boundary point k = (0, 0.5, 0), is weak: its Kane energy 2|p|²/m is 0.64 eV, as a mean over polarisations. That is summed over the 2 transitions within about 0.03 eV of the lowest. The first transition at that point whose mean Kane energy is 1 eV or more lies 0.63 eV higher. But absorption is strong just above that gap, so the transition across the least direct gap doesn't describe the edge.", "Some polarisation reaches 1 per μm at 4.38 eV, and at 4.56 eV all of them do, a spread of 0.18 eV. The first polarisation lies at 28° from a and the last at 42° from c, 75° apart.", "Up to 11 eV, the mean ε₂, smoothed by 0.1 eV, has peaks of 7.0 at 5.3 eV, 3.1 at 5.9 eV, 2.4 at 7.2 eV and 1.4 at 9.6 eV.", "The remaining notes are on the crystal's structure and ground state.", "Its volume ends 6% smaller and its cell's a ends 10% shorter than in the measured structure from which it began. The calculation leaves out thermal and zero-point expansion."]}, "run_times": {"this_property": ["HSE06 single point with band energies (36 atoms, 18 k-points, bands at 8 k-points): 27 s on 16 vCPUs (AMD EPYC).", "r²SCAN+rVV10 single point with independent-particle optics (36 atoms, 48 k-points, 24-point k-mesh for the optics, 157 bands, k·p interpolation between the k-points): 21 s on 16 vCPUs (AMD EPYC).", "r²SCAN+rVV10 single point with independent-particle optics (36 atoms, 48 k-points, 1 k-point for the optics, 56 empty bands): 24 s on 16 vCPUs (AMD EPYC).", "Together these used 19 vCPU-minutes."]}}